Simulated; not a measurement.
{"formula": "AgInGeO4", "space_group": "I-4", "property": "refractive index and optical absorption", "method": {"name": "r²SCAN by independent particles, moved to HSE06's gap, without excitons, local fields, phonons or spin–orbit coupling", "program": "dft", "known_error": "In our tests on 54 crystals with direct gaps over 1.2 eV, it missed the refractive index measured below the gap by 3% on average, while Abbe numbers were about a quarter too high, and absorption near the edge was often only half the measured."}, "notes": ["The onsets share the error of HSE06's gap. In our tests on 80 compounds of Cu or Ag, HSE06 missed the measured gap by 0.35 eV on average, and was usually too narrow.", "The remaining notes are on the crystal's structure and ground state.", "r²SCAN puts Cu's and Ag's filled d levels too high, so such a compound's gap is typically 0.8 to 1.5 eV too narrow, and can close."], "caution": "Some of these results are doubtful; see the notes after them.", "structure": {"cell": {"a": 5.43, "c": 7.789}, "sites": [["Ag", "2a", 0, 0, 0], ["In", "2b", 0, 0, 0.5], ["Ge", "2c", 0, 0.5, 0.25], ["O", "8g", 0.1662, 0.2851, 0.3718]], "relaxed_in": "r²SCAN", "starting_structure": "a calculated one from the Alexandria database"}, "values": {"refractive_index_at_long_wavelengths": 1.82, "electronic_permittivity": 3.31, "refractive_index_at_589_nm": 1.89, "refractive_index_at_589_nm_by_polarisation": {"across c": 1.9, "along c": 1.85}, "birefringence_at_long_wavelengths": 0.054, "birefringence_at_589_nm": 0.055, "abbe_number": null, "onset_of_direct_absorption_at_1_per_μm_eV": 2.64, "onset_above_band_gap_eV": 0.38, "onset_of_direct_absorption_at_10_per_μm_eV": 4.34, "direct_absorption_at_589_nm_per_μm": 0, "efficiency_of_an_ideal_solar_cell_0.5_μm_thick_by_direct_absorption_percent": 7.8}, "ground_state": {"method": "r²SCAN", "program": "dft", "energy_above_hull_meV_per_atom": 124, "magnetic_order": "none"}, "notes_on_the_results": {"notes": ["Every transition is moved up by 1.26 eV, which makes the least direct gap 2.56 eV, as in HSE06. The band gap in HSE06 is 2.26 eV, and without phonons nothing is absorbed between the two.", "The transition across r²SCAN's least direct gap, at Γ, is weak: its Kane energy 2|p|²/m is 0.41 eV, as a mean over polarisations (0.00 across c and 1.2 along c). The first transition at that point whose mean Kane energy is 1 eV or more lies 0.39 eV higher.", "Some polarisation reaches 1 per μm at 2.57 eV, and at 2.93 eV all of them do, a spread of 0.36 eV. By axis, it is first reached at 2.93 eV across c and 2.57 eV along c.", "Up to 10 eV, the mean ε₂, smoothed by 0.1 eV, has peaks of 1.9 at 6.3 eV and 2.0 at 7.0 eV.", "The mean index rises by 0.0912 from 656 to 486 nm, for an Abbe number of 9.7, which doesn't count, since the crystal absorbs at or near those wavelengths.", "Sunlight (AM1.5G) offers 9.6 mA/cm² above the band gap of 2.26 eV, of which a film 500 nm thick on a mirror, with no reflection at its front, absorbs 4.4 by direct transitions. With only the radiative loss of a perfect absorber with that gap, a film's efficiency would be 7.8%. With so indirect a gap a real film also absorbs with a phonon's help, as silicon does, and could be far more efficient.", "Spin–orbit coupling, which is left out, narrows the band gap by 0.07 eV, and may move the onsets by as much."]}, "run_times": {"this_property": ["HSE06 single point with band energies (7 atoms, 5×5×5 k-mesh, bands at 5 k-points): 28 s on 16 vCPUs (AMD EPYC).", "r²SCAN single point with independent-particle optics, 2 runs (7 atoms, 5×5×5 k-mesh): 10 s (1 k-point for the optics, 11 empty bands) and 72 s (25 empty bands, k·p interpolation between the k-points) on 4 vCPUs (AMD EPYC).", "Together these used 13 vCPU-minutes."]}}